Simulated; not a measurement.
{"series": "on β-Si₃N₄(0001) with 6.0 NH₂ and 6.0 NH per nm²: first GaMe₃ binds at N–H and loses Me as CH₄; then NH₃ replaces the grafted group's Me with NH₂, releasing CH₄ (twice); and in this step a precursor of Si binds at the grafted group's N–H and loses Cl as HCl", "what_changes": "the rest of the precursor", "about": "These values are gathered from the members' own records, and the series may have further members that aren't given here. A pair of members is compared in the methods that have both. The methods disagree on it if two put it in opposite orders, each by more than any stated margin, and it's otherwise too close to tell if one is within that margin. Signs are counted likewise. A percentage is null where the mean size is within the margin. Agreement between methods doesn't show that they're right.", "quantities": [{"quantity": "the adsorption energy, in eV", "methods_and_checks": ["Plane-wave PAW DFT on slabs in VASP 6.6.1, with no zero-point terms. A learned potential proposed the structures, r²SCAN+rVV10 converged them, and any other method is a single point on those. This sort of step missed our check against measurements. Against 4 measured apparent activation energies, of silanes with silica's OH and of water with Al–CH₃, with zero-point terms added, r²SCAN+rVV10 was off by 0.27 eV on average (31% of their mean size), and too low in 2. On the same structures the error was 0.26 eV (30%) in HSE06-D3(BJ), 0.28 eV (33%) in rev-vdW-DF2, 0.48 eV (56%) in RPBE. Of 5 differences over 0.3 eV between those cases, r²SCAN+rVV10 had the right sign in 3, and was off by 0.45 eV (55%) on average. One reference was measured in supercritical CO₂, and one is our slope through two measured rates. No barrier of a metal precursor, or on a nitride, was checked. As a rough test of energies, one molecule's ligand exchanges in r²SCAN+rVV10 released this share of a whole cycle's measured heat, which includes the film's condensation: 72% for Al₂O₃. These checks, and any counts of repeated searches, are from calculations in our DFT code, another code. On our DFT code's structures for 81 cases, VASP's barriers and energies differed from that code's by a mean 0.016 eV in r²SCAN+rVV10 (1.4% of their mean size), by 0.009 eV or less in HSE06-D3(BJ) and RPBE (under 1%), and by 0.031 eV in rev-vdW-DF2 (3%). In the 38 quickest of 64 cases that were repeated whole, r²SCAN+rVV10's values differed by a median 0.013 eV (1%). But three of those searches ended with another path or site, and had values up to fourfold, or 1.5 eV, apart. RPBE has no dispersion term, so can put a state that dispersion binds, as it does a large adsorbed molecule, far too high. The methods' agreement is therefore also counted without it."], "members": [{"member": "SiH₂Cl₂", "note": "Its own record lists a doubt.", "r²SCAN+rVV10": -1.42, "HSE06-D3(BJ)": -1.48, "rev-vdW-DF2": -1.32, "RPBE": -0.59}, {"member": "Si₂Cl₆", "note": "Its own record lists a doubt.", "r²SCAN+rVV10": -1.71, "HSE06-D3(BJ)": -1.8, "rev-vdW-DF2": -1.64, "RPBE": -0.48}], "agreement": {"margin": 0.03, "all methods but RPBE": {"on_each_member's_sign": {"agree": 2, "disagree": 0}, "on_each_pair's_order": {"agree": 1, "disagree": 0}}, "all methods": {"on_each_member's_sign": {"agree": 2, "disagree": 0}, "on_each_pair's_order": {"agree": 0, "disagree": 1}}, "HSE06-D3(BJ) against r²SCAN+rVV10": {"on_each_member's_sign": {"agree": 2, "disagree": 0}, "on_each_pair's_order": {"agree": 1, "disagree": 0}, "mean_difference": -0.075, "mean_absolute_difference_as_percent_of_the_mean_size": 4.8, "mean_absolute_difference_in_changes_between_members_as_percent_of_their_mean_size": 10.3}, "rev-vdW-DF2 against r²SCAN+rVV10": {"on_each_member's_sign": {"agree": 2, "disagree": 0}, "on_each_pair's_order": {"agree": 1, "disagree": 0}, "mean_difference": 0.085, "mean_absolute_difference_as_percent_of_the_mean_size": 5.4, "mean_absolute_difference_in_changes_between_members_as_percent_of_their_mean_size": 10.3}, "RPBE against r²SCAN+rVV10": {"on_each_member's_sign": {"agree": 2, "disagree": 0}, "on_each_pair's_order": {"agree": 0, "disagree": 1}, "mean_difference": 1.03, "mean_absolute_difference_as_percent_of_the_mean_size": 65.8, "mean_absolute_difference_in_changes_between_members_as_percent_of_their_mean_size": 137.9}}}, {"quantity": "the reaction energy, in eV", "methods_and_checks": ["Plane-wave PAW DFT on slabs in VASP 6.6.1, with no zero-point terms. A learned potential proposed the structures, r²SCAN+rVV10 converged them, and any other method is a single point on those. This sort of step missed our check against measurements. Against 4 measured apparent activation energies, of silanes with silica's OH and of water with Al–CH₃, with zero-point terms added, r²SCAN+rVV10 was off by 0.27 eV on average (31% of their mean size), and too low in 2. On the same structures the error was 0.26 eV (30%) in HSE06-D3(BJ), 0.28 eV (33%) in rev-vdW-DF2, 0.48 eV (56%) in RPBE. Of 5 differences over 0.3 eV between those cases, r²SCAN+rVV10 had the right sign in 3, and was off by 0.45 eV (55%) on average. One reference was measured in supercritical CO₂, and one is our slope through two measured rates. No barrier of a metal precursor, or on a nitride, was checked. As a rough test of energies, one molecule's ligand exchanges in r²SCAN+rVV10 released this share of a whole cycle's measured heat, which includes the film's condensation: 72% for Al₂O₃. These checks, and any counts of repeated searches, are from calculations in our DFT code, another code. On our DFT code's structures for 81 cases, VASP's barriers and energies differed from that code's by a mean 0.016 eV in r²SCAN+rVV10 (1.4% of their mean size), by 0.009 eV or less in HSE06-D3(BJ) and RPBE (under 1%), and by 0.031 eV in rev-vdW-DF2 (3%). In the 38 quickest of 64 cases that were repeated whole, r²SCAN+rVV10's values differed by a median 0.013 eV (1%). But three of those searches ended with another path or site, and had values up to fourfold, or 1.5 eV, apart. RPBE has no dispersion term, so can put a state that dispersion binds, as it does a large adsorbed molecule, far too high. The methods' agreement is therefore also counted without it."], "members": [{"member": "SiH₂Cl₂", "note": "Its own record lists a doubt.", "r²SCAN+rVV10": -0.15, "HSE06-D3(BJ)": -0.22, "rev-vdW-DF2": -0.14, "RPBE": 0.23}, {"member": "Si₂Cl₆", "note": "Its own record lists a doubt.", "r²SCAN+rVV10": -0.79, "HSE06-D3(BJ)": -0.96, "rev-vdW-DF2": -0.78, "RPBE": 0.01}], "agreement": {"margin": 0.03, "all methods but RPBE": {"on_each_member's_sign": {"agree": 2, "disagree": 0}, "on_each_pair's_order": {"agree": 1, "disagree": 0}}, "all methods": {"on_each_member's_sign": {"agree": 0, "disagree": 1, "too_close_to_tell": 1}, "on_each_pair's_order": {"agree": 1, "disagree": 0}}, "HSE06-D3(BJ) against r²SCAN+rVV10": {"on_each_member's_sign": {"agree": 2, "disagree": 0}, "on_each_pair's_order": {"agree": 1, "disagree": 0}, "mean_difference": -0.12, "mean_absolute_difference_as_percent_of_the_mean_size": 25.5, "mean_absolute_difference_in_changes_between_members_as_percent_of_their_mean_size": 15.6}, "rev-vdW-DF2 against r²SCAN+rVV10": {"on_each_member's_sign": {"agree": 2, "disagree": 0}, "on_each_pair's_order": {"agree": 1, "disagree": 0}, "mean_difference": 0.01, "mean_absolute_difference_as_percent_of_the_mean_size": 2.1, "mean_absolute_difference_in_changes_between_members_as_percent_of_their_mean_size": 0.0}, "RPBE against r²SCAN+rVV10": {"on_each_member's_sign": {"agree": 0, "disagree": 1, "too_close_to_tell": 1}, "on_each_pair's_order": {"agree": 1, "disagree": 0}, "mean_difference": 0.59, "mean_absolute_difference_as_percent_of_the_mean_size": 125.5, "mean_absolute_difference_in_changes_between_members_as_percent_of_their_mean_size": 65.6}}}]}